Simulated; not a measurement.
{"formula": "NbCuGa", "space_group": "P2_1/m", "property": "electric field gradients and quadrupole couplings", "method": {"name": "r²SCAN", "program": "dft", "known_error": "In our tests on 74 crystals, 83 quadrupole couplings of various elements lay typically 10% from the measured ones, and within 25% four times in five, though small ones can be far off."}, "notes": ["The gradients are for atoms at rest. Vzz is the tensor's principal value of largest size. A coupling is the size of eQVzz/h, for the isotope's tabulated quadrupole moment Q (Stone, IAEA, INDC(NDS)-0833, 2021)."], "caution": "Some of these results are doubtful; see the notes after them.", "structure": {"cell": {"a": 3.094, "b": 4.015, "c": 7.198, "beta": 92.45}, "sites": [["Nb", "2e", 0.2066, 0.25, 0.1175], ["Cu", "2e", 0.7483, 0.25, 0.4623], ["Ga", "2e", 0.2799, 0.25, 0.7382]], "relaxed_in": "r²SCAN", "starting_structure": "a calculated one from the Alexandria database"}, "values": {"sites": {"Nb": {"Vzz_1e21_V_per_m2": -7.84, "asymmetry": 0.04, "isotope": "93Nb", "quadrupole_coupling_size_MHz": 60.7, "highest_NQR_line_MHz": 10.1}, "Cu": {"Vzz_1e21_V_per_m2": 0.41, "asymmetry": 0.81, "Vzz_axis": "at 85° to its shortest bond (to Ga)", "isotope": "63Cu", "quadrupole_coupling_size_MHz": 2.19, "highest_NQR_line_MHz": 1.21}, "Ga": {"Vzz_1e21_V_per_m2": 6.52, "asymmetry": 0.25, "isotope": "69Ga", "quadrupole_coupling_size_MHz": 27.0, "highest_NQR_line_MHz": 13.6}}}, "ground_state": {"method": "r²SCAN", "program": "dft", "energy_above_hull_meV_per_atom": 101, "magnetic_order": "none"}, "notes_on_the_results": {"notes": ["By Löwdin's projections, Cu's d orbitals hold 9.72 electrons, and dxy + dx²−y² − (dxz + dyz)/2 − dz² is −0.03, with z along the axis of Vzz. These counts move charge from anions to cations, so they compare only between sites with like neighbours, and to about 0.03 electron. A positive imbalance makes Vzz more positive, but uneven p orbitals, which aren't counted, often outweigh it.", "At Nb and Ga, a coarser mesh of k-points may change the gradient by up to a quarter, or by 0.04 × 10²¹ V/m² where it is small.", "Where the asymmetry is near 1, Vzz's sign and axis say little.", "The remaining notes are on the crystal's structure and ground state.", "Started from a learned potential's guess instead, DFT relaxes the crystal into another form, with space group P4/nmm and 14.86 Å³ per atom, which is 26 meV per atom lower.", "The crystal lies 101 meV per atom above another structure of this formula, one from our own calculations in space group Cmcm."]}, "run_times": {"this_property": ["r²SCAN single point with electric field gradients, 2 runs (6 atoms): 21 s (2,160 k-points) and 37 s (4,256 k-points) on 16 vCPUs (Intel Xeon).", "r²SCAN single point (6 atoms, 960 k-points): 66 s on 4 vCPUs (Intel Xeon).", "Together these used 20 vCPU-minutes."]}}